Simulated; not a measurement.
{"formula": "YFe2Co2", "space_group": "I4/mmm", "property": "magnetocrystalline anisotropy and orbital moments", "method": {"name": "r²SCAN with spin–orbit coupling, in the projected form, by second variation, summed by tetrahedra", "program": "dft", "known_error": "On 20 ferromagnetic metals in our tests, given their measured structures and orders, it had the measured easy direction for 16 and the anisotropy constant within a factor of two for 10, but another order can reverse its sign. r²SCAN has no unique form for spins that can tilt. On 60 random magnets with small cells, in the DFT code but with smearing, older PAW data and coarser k-meshes, the spin–orbit part in its multicollinear form, which we trust less, differed from the projected form's by a median of 21%, and had the other sign for 6. In the projected form, second variation came within 10% of self-consistent runs for 56 of the 58 of those that had both."}, "notes": ["The anisotropy field is 2K/M, the magnetic hardness is √(K/μ₀M²), and the bound on the energy product is for a coercivity as large as that field.", "The anisotropy is for 0 K, and includes the dipolar energy. We haven't tested the orbital moments against measurements.", "The remaining notes are on the crystal's structure and ground state.", "r²SCAN puts the magnetic metals Cr, Fe and Co too low in energy beside many of their compounds, so one that has been made can seem unstable, most of all where that element is among its competing phases.", "r²SCAN can give a metal moments that are too large, or that the real one lacks, and can choose the wrong order."], "structure": {"cell": {"a": 3.926, "c": 9.807}, "sites": [["Y", "2a", 0, 0, 0], ["Fe", "4d", 0, 0.5, 0.25], ["Co", "4e", 0, 0, 0.3843]], "relaxed_in": "r²SCAN", "starting_structure": "a calculated one from the Alexandria database"}, "values": {"anisotropy_constant_MJ_per_m3": 0.66, "anisotropy_energy_meV_per_magnetic_atom": 0.077, "easy_axis": "c", "direction_is_clear_of_the_k_point_error": true, "anisotropy_field_T": 1.4, "magnetic_hardness_parameter": 0.76, "bound_on_the_energy_product_kJ_per_m3": 282, "spin_magnetisation_T": 1.19, "orbital_moments_μB": {"spins along c": {"Y": -0.008, "Fe": 0.055, "Co": 0.07}, "spins along a": {"Y": -0.01, "Fe": 0.05, "Co": 0.065}}}, "ground_state": {"method": "r²SCAN", "program": "dft", "energy_above_hull_meV_per_atom": 137, "magnetic_order": "ferromagnetic"}, "notes_on_the_results": {"notes": ["Spin–orbit coupling is added to the collinear state by second variation. In r²SCAN the spin moments within atomic spheres are Y −0.27, Fe 2.81, Co 1.61 μB. The magnetic atoms are taken to be those of Fe and Co.", "The easy axis is c. Spins at right angles to it, along a, cost 0.077 meV per magnetic atom more, so K = 0.66 MJ/m³, to within about 0.02 from the k-points and how they are summed.", "In meV per magnetic atom, the energy along a less that along c is made of +0.105 from spin–orbit coupling in second variation with smearing, −0.001 from removing the smearing and −0.027 from the dipolar fields between the atoms (without a sample's shape). Half the change in each element's spin–orbit energy is Y +0.015, Fe +0.095, Co −0.007. That splits what two elements cause together equally between them, and would add up to the first part if second order were exact.", "Orbital moments are means over a site's atoms, projected on orthogonalised (Löwdin) atomic orbitals, in second variation, and positive where parallel to the atom's spin.", "The dipolar part is summed over the spin density of the run without spin–orbit coupling. It leaves out each atom's field on itself, taking an atom to be all the points that lie nearest to it. With touching spheres as the atoms, it would be −0.026 meV per magnetic atom, in place of −0.027.", "In its projected form, r²SCAN sees the spin density only along the direction that is being tested, so a tilt of the spins away from that direction has no exchange field.", "The finest k-mesh has 4,096 points. The directions' energies are summed on it by tetrahedra, which have no smearing but converge more slowly with the k-mesh. The density, the spin and orbital moments and the elements' shares have a Gaussian smearing of 0.1 eV. The PAW data and the cutoff, of 561 eV, are the defaults of the DFT code."]}, "run_times": {"this_property": ["r²SCAN single point (5 atoms, 512 k-points, spin-polarised): 13 s on 4 vCPUs (Intel Xeon).", "NumPy and SciPy, dipolar sum over the spin density: 2 s on 4 vCPUs (Intel Xeon).", "r²SCAN single point with force-theorem magnetic anisotropy, continued from the converged state, 2 runs (5 atoms, 512 k-points, spin-polarised): 28 s and 80 s (4,096-point k-mesh for the non-self-consistent bands) on 4 vCPUs (Intel Xeon).", "Together these used 8.2 vCPU-minutes."]}}